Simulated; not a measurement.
{"formula": "Cs8Au3Cl4F", "space_group": "R-3m", "property": "orbital make-up of the electronic states", "method": {"name": "r²SCAN+rVV10, with Löwdin's projections of the states", "program": "our DFT code", "known_error": "In our tests on 61 crystals, our DFT code and VASP agreed within 0.05 eV on a centre and 1 point on a share nine times in ten, but another choice of orbitals often changes a share by 10 to 60% of itself, and typically moves a centre by 0.1 eV, or by 0.3 for an early metal's d and 0.7 for a metal's p."}, "notes": ["Our DFT code projects the states on free atoms' orbitals, made orthogonal by Löwdin's method, and our own script averages over energy, so counts and shares are approximate.", "A shell's centre is the mean energy of the middle 80% of its filled states, over all its element's atoms, and its marks are the means around their 10% and 90% points. Its count includes its share of the bonds, so a formally empty shell has one too.", "What a shell has below the lowest energy that is counted, as in the 2s bands of N, O and F, is left out, so its count can be short.", "Energies are from the valence-band top, and states are counted down to −12 eV, or −17 for Cs 5p. A shell may have gaps between its marks, so its centre is a mean and needn't be a level. Weight in a distant band can pull a mark far out, and the centre too.", "The shares of the highest filled and the lowest empty state are means over any states that are degenerate with them. Those within 0.3 eV can differ, since a flatter band nearby can outweigh that state.", "The empty d shell of Cs isn't projected on, so the other atoms' shares take in part of that weight.", "These states are calculated without spin–orbit coupling, which would split Au 5d and Cs 5p.", "The remaining notes are on the crystal's structure and ground state.", "In our tests on compounds of Rh, Ir, Pd, Pt or Au with oxygen or a halogen, the gap in r²SCAN+rVV10 was typically 30 to 50% narrower than HSE06's, which may itself be too wide."], "caution": "Some of these results are doubtful; see the notes after them.", "values": {"filled_shells": {"Cs 5p": {"electrons_per_atom": 6.0, "centre_eV": -7.32, "lower_mark_eV": -7.6, "upper_mark_eV": -7.1}, "Au 5d": {"electrons_per_atom": 10.0, "centre_eV": -1.23, "lower_mark_eV": -1.3, "upper_mark_eV": -1.1}, "Cl 3p": {"electrons_per_atom": 5.8, "centre_eV": -1.73, "lower_mark_eV": -2.0, "upper_mark_eV": -1.1}, "F 2p": {"electrons_per_atom": 5.8, "centre_eV": -1.7, "lower_mark_eV": -1.8, "upper_mark_eV": -1.6}}, "shares_within_0.3_eV_of_the_valence_band_top_percent": {"Cl 3p": 3, "the rest": 96}, "shares_within_0.3_eV_of_the_conduction_band_bottom_percent": {"Cl 3p": 2, "the rest": 98}, "shares_of_the_highest_filled_state_percent": {"Cl 3p": 4, "Au 5d": 1, "the rest": 95}, "shares_of_the_lowest_empty_state_percent": {"the rest": 100}}, "structure": {"cell": {"a": 9.727, "c": 24.01}, "sites": [["Cs", "6c", 0, 0, 0.254], ["Cs", "18h", 0.1544, 0.8456, 0.5805], ["Au", "9d", 0.5, 0, 0.5], ["Cl", "3a", 0, 0, 0], ["Cl", "9e", 0.5, 0, 0], ["F", "3b", 0, 0, 0.5]], "relaxed_in": "r²SCAN+rVV10", "starting_structure": "a calculated one from the Alexandria database"}, "ground_state": {"method": "r²SCAN+rVV10", "program": "our DFT code", "energy_above_hull_meV_per_atom": 95, "magnetic_order": "none"}, "notes_on_the_results": {"notes": ["The highest energy at which Cs 5p holds most of the states is −7.11 eV, and the next band begins 4.95 eV above that.", "The rest of the states lies in shells that aren't named, such as most elements' outer s, or in no orbital, as between the atoms. At the valence-band top and conduction-band bottom it is so large that the named shells are a poor description. Most metals' empty p shells aren't projected on, so their neighbours' counts and shares take in part of that weight.", "The remaining notes are on the crystal's structure and ground state.", "The crystal's relaxation began in space group C2/m with 16 atoms in the primitive cell, and ended within 0.03 Å of the higher symmetry of space group R-3m."]}, "run_times": {"this_property": ["Our DFT code, r²SCAN+rVV10 single point with density of states (16 atoms, 48 k-points, 7×7×7 k-mesh for the density of states): 85 s on 16 vCPUs (Intel Xeon)."]}}